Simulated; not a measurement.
{"reaction": "[Cu(H₂O)₆]²⁺ + C₃H₅NO₂S²⁻ ⇌ [Cu(C₃H₅NO₂S)(H₂O)₃] + 3 H₂O", "what": "Binding of C₃H₅NO₂S²⁻, to give Cu(II) with 1 × L-cysteinate, at a net charge of 0", "ligand": {"name": "L-cysteinate", "as_a_neutral_molecule": "C₃H₇NO₂S", "SMILES_without_its_movable_protons,_and_with_its_donors_numbered": "[NH2:1][C@@H](C[S-:4])C([O-:2])=[O:3]"}, "about": "An equilibrium in water at 25 °C and infinite dilution, of the sort that decides what wet etches, cleans and polishes dissolve and keep in solution. A complex here has one central atom, and is given in its lowest form found, with whatever number of bound waters that has. Ions and ligands are crossed to fill series, so many of these species would really precipitate, polymerise or react further, or form too slowly to be seen, and none of that is considered.", "series": ["Binding of C₃H₅NO₂S²⁻, to give M(II) with 1 × L-cysteinate, at a net charge of 0", "Binding of L, with a charge of −2, to give Cu(II) with 1 × L, at a net charge of 0", "Binding of C₃H₅NO₂S²⁻, to give Cu(II) with n × L-cysteinate, at a net charge of +2 − 2n"], "method": {"solvent": "There are two models of the water, both inside a continuum. The fuller one gives each solute 12 explicit outer waters, beyond any that are bound to its centre. The other has no outer waters. The continuum has no hydrogen bonds, and hydrates small or highly charged ions too weakly, so without outer waters a reaction that neutralises charge is often too favourable by many powers of ten.", "structures": "The learned potential OrbMol-v2, with a cheap continuum and corrections from DFT, searched the number of bound waters, the donors, the protons' places, the shape and the conformation. The lowest forms were then relaxed in B3LYP-D4 by PySCF, in C-PCM water with SMD's radii, with def2-SVP on H to F, def2-TZVP on heavier atoms (less the main groups' f functions), and diffuse functions on N, chalcogens and halogens. They were ranked by their free energy in ωB97M-V, the main method, less 8 kJ/mol for each bound water, which is our estimate of its gain from outer waters. The lowest was given outer waters, as were any close second and any likely form with one or two more bound waters, which may last only among outer ones. The lowest of those was then taken, by that method and the potential's vibrations, or by DFT's own where those were in doubt. It's used in every method. The model with no outer waters uses the form from which that cluster was begun, which needn't be its own lowest. Except under its clusters, a species is described below as it is with no outer waters.", "outer_waters": "The learned potential searched about 250 arrangements of the outer waters on that form, and B3LYP-D4 relaxed the whole of the likeliest cluster in which the solute keeps its protons and ligands. Its vibrations are from one-sided differences of DFT's forces, less the potential's estimate of their anharmonic error. A solute X has the chemical potential of X(H₂O)₁₂, less that of (H₂O)₁₂ at a twelfth of the liquid's concentration. One minimum so stands for the liquid's many arrangements. Bound waters may come off as it relaxes, which leaves more than 12 outer ones, and those further ones are subtracted at water's own chemical potential. The solute's conformation isn't searched again among the waters, so it may keep an inner hydrogen bond that they would really open. A free ligand, or an ion with only water's ligands, usually has the mean of two or three independent searches. Any CCSD(T) value with outer waters is ωB97M-V's, plus what CCSD(T) changes in the reaction without them, in which each proton is for this counted as H₃O⁺ less H₂O. There is none if a species has another form among the waters.", "free_energies": "All methods share the terms for nuclear motion: a rigid rotor with B3LYP-D4's unscaled harmonic vibrations, from differences of its forces, with Grimme's free-rotor entropy for modes under about 100 cm⁻¹. Small imaginary wavenumbers, which waters' nearly free turns often give, count as real. The terms include the spin's multiplicity and the symmetry number, which for a complex and its clusters is that of its donors on the nearest ideal polyhedron, halved if it's chiral and its ligand isn't. A linear complex has the whole molecule's, if that is larger. Other forms, conformers and orbital degeneracy aren't counted. Solutes are at 1 mol/L, and water is the pure liquid.", "energies": "Final energies are single points by PySCF, in the def2-TZVPD basis with density fitting, in SMD's continuum of water at 25 °C, with SMD18's radii for Br and I and at least 2 Å for each metal. Elements past Kr have def2's scalar-relativistic core potentials, and there is no other relativity, no spin–orbit coupling and no counterpoise correction. The second continuum is C-PCM, with 1.2 times the van der Waals radii (1.32 Å for H, and at least 2.4 Å for metals) and no surface tensions. The values in a vacuum are on the same structures. There most ions with two or more negative charges don't bind their last electrons, which only the basis holds in. Open shells are unrestricted. Several fillings of the centre's open shell were tried where its levels lie close.", "water": "With outer waters, a water molecule's chemical potential is the step from (H₂O)₁₂ to (H₂O)₁₃, by the means of about 16 searches of each. Without them, it's that of one molecule in the continuum, at 55.34 mol/L.", "properties": "Charges, spins and Wiberg's bond orders are of ωB97M-V's orbitals in SMD, in intrinsic atomic orbitals that are built on the free atoms' Hartree–Fock orbitals. The frontier levels are that calculation's too, where the lowest empty one is often a diffuse state, and the dipole is about the centre of mass.", "tests": "Of 464 species that were searched again with twice the starts, 13 came out over 14 kJ/mol lower with outer waters, which is 2.5 powers of ten in a constant, and 13 as much higher. The largest fall was 25 kJ/mol. Of 925 searches of outer waters on ions that had several, 1 ended over 25 kJ/mol above their middle one, or the lower of two. Such a stray is left out, but wouldn't be noticed in a complex with a ligand, which nearly always has only one. In 189 reactions with no outer waters, ωB97M-V/def2-QZVPPD was 2.9 kJ/mol from the main method on average (4.2% of their free energies' mean size). In 189 reactions with no outer waters, ωB97M-V by Psi4 was 0.9 kJ/mol from the main method on average (1.3% of their free energies' mean size).", "runs": "The runs below include those on rival forms, whose warnings needn't apply to the forms that are used."}, "results": [{"model": "with 12 outer waters", "equation": "[Cu(H₂O)₆]²⁺ + C₃H₅NO₂S²⁻ ⇌ [Cu(C₃H₅NO₂S)(H₂O)₃] + 3 H₂O", "known_error": "Against 553 binding constants that were measured, or follow from measured constants, ωB97M-V's values with 12 outer waters were 2.5 powers of ten off on average (50% of their mean size), with a mean error of +1.8. The other methods' average misses were: PBE0-D3(BJ) 3.3, r²SCAN-D4 2.9, CCSD(T) 2.5 (on 131). Between like-charged cases that differ only in the ion or the ligand, the 2741 changes were off by 67% of their measured mean size, and 92% of the 1754 of a power of ten or more had the right sign. Within one oxidation state, the 2708 changes were off by 67% of their measured mean size, and 92% of the 1736 of a power of ten or more had the right sign. The check of ωB97M-V, whose marks were 2 powers of ten, 50% and 85%, was missed. For the 172 with a ligand that we class, like this one, as binding by two donors, the mean error was +2.3, with a standard deviation of 1.8. For the 77 with this case's charges, the mean error was +2.1, with a standard deviation of 2.1. For the 59 with this ion, the mean error was +2.8, with a standard deviation of 2.0. For the 2 with this ligand, the mean error was +4.0.", "scatter": "Independent searches of one solute's outer waters scatter by about 6 kJ/mol, which here is a standard deviation of about 1.3 in the value.", "log₁₀ K of binding": {"ωB97M-V": 19.6, "PBE0-D3(BJ)": 23.1, "r²SCAN-D4": 23.2}, "agreement": "The 3 methods agree in sign, and span 3.6, or 18% of ωB97M-V's value. They share the structures and the model of the water, whose errors aren't in that spread."}, {"model": "with no outer waters", "equation": "[Cu(H₂O)₆]²⁺ + C₃H₅NO₂S²⁻ ⇌ [Cu(C₃H₅NO₂S)(H₂O)₃] + 3 H₂O", "known_error": "Against 553 binding constants that were measured, or follow from measured constants, ωB97M-V's values with no outer waters were 9.3 powers of ten off on average (185% of their mean size), with a mean error of +9.3. The other methods' average misses were: PBE0-D3(BJ) 10.0, r²SCAN-D4 10.1, LC-ωPBE-D3(BJ) 10.4, CCSD(T) 9.1 (on 188). Between like-charged cases that differ only in the ion or the ligand, the 2741 changes were off by 121% of their measured mean size, and 93% of the 1754 of a power of ten or more had the right sign. Within one oxidation state, the 2708 changes were off by 120% of their measured mean size, and 93% of the 1736 of a power of ten or more had the right sign. The check of ωB97M-V, whose marks were 2 powers of ten, 50% and 85%, was missed. For the 172 with a ligand that we class, like this one, as binding by two donors, the mean error was +9.8, with a standard deviation of 4.6. For the 77 with this case's charges, the mean error was +10.2, with a standard deviation of 3.4. For the 59 with this ion, the mean error was +9.6, with a standard deviation of 5.4. For the 2 with this ligand, the mean error was +17.9.", "log₁₀ K of binding": {"ωB97M-V": 33.7, "PBE0-D3(BJ)": 36.8, "r²SCAN-D4": 37.7, "LC-ωPBE-D3(BJ)": 39.5}, "agreement": "The 4 methods agree in sign, and span 5.8, or 17% of ωB97M-V's value. They share the structures and the model of the water, whose errors aren't in that spread.", "in_another_continuum": {"ωB97M-V in C-PCM": 35.9}}], "free_energy's_parts_kJ_per_mol": {"ωB97M-V energy in a vacuum": -1561.5, "ωB97M-V SMD solvation": 1400.1, "B3LYP-D4 nuclear motion, with spin and symmetry": -31.0, "total with no outer waters": -192.4, "ωB97M-V change to the model with outer waters": 80.2, "total with 12 outer waters": -112.1}, "species": [{"species": "[Cu(H₂O)₆]²⁺", "spin": "doublet", "spins_tried": ["doublet"], "ωB97M-V_⟨S²⟩": 0.751, "coordination_number": 6, "shape": "octahedral", "bonds_to_the_centre": [{"donor": "H₂O", "B3LYP-D4_lengths_Å": [2.022, 2.025, 2.027, 2.028, 2.302, 2.309], "ωB97M-V_bond_orders": [0.18, 0.18, 0.18, 0.18, 0.07, 0.07]}], "ωB97M-V_charges_e": {"Cu": 1.49, "H₂O, on average": 0.09}, "ωB97M-V_spin_on_the_centre": 0.81, "most_positive_proton": {"on": "O", "ωB97M-V_charge_e": 0.442, "B3LYP-D4_bond_length_Å": 0.973}, "ωB97M-V_levels_eV": {"highest filled": -11.1, "lowest empty": -1.126}, "ωB97M-V_dipole_D": 3.8, "ωB97M-V_SMD_solvation_energy_kJ_per_mol": -919.8, "B3LYP-D4_zero_point_energy_kJ_per_mol": 385.2, "B3LYP-D4_symmetric_stretch_of_the_bonds_to_the_centre_cm⁻¹": 373, "symmetry_number": 24, "searched": {"relaxations by the learned potential": 264, "constitutions ranked by DFT": 8, "forms that DFT began to relax": 6}, "other_forms": [{"form": "[Cu(H₂O)₅]²⁺", "spin": "doublet", "shape": "square pyramidal", "donors": {"H₂O": 5}, "free_energy_above_it_with_no_outer_waters_kJ_per_mol": {"ωB97M-V": 5.5, "PBE0-D3(BJ)": 2.9, "r²SCAN-D4": 5.8, "LC-ωPBE-D3(BJ)": -0.2}}, {"form": "[Cu(H₂O)₄]²⁺", "spin": "doublet", "shape": "square planar", "donors": {"H₂O": 4}, "free_energy_above_it_with_no_outer_waters_kJ_per_mol": {"ωB97M-V": 33.1, "PBE0-D3(BJ)": 29.0, "r²SCAN-D4": 35.6, "LC-ωPBE-D3(BJ)": 23.6}}], "its_clusters_with_outer_waters": [{"hydrogen_bonds_given_to_the_outer_waters": 12, "hydrogen_bonds_taken_from_them": 5, "ωB97M-V_charge_on_them_e": 0.58, "B3LYP-D4_bonds_to_the_centre_Å": {"H₂O": [2.018, 2.023, 2.03, 2.035, 2.403, 2.435]}, "ωB97M-V_chemical_potential_less_that_with_no_outer_waters_kJ_per_mol": -25.5}, {"hydrogen_bonds_given_to_the_outer_waters": 12, "hydrogen_bonds_taken_from_them": 4, "ωB97M-V_charge_on_them_e": 0.6, "B3LYP-D4_bonds_to_the_centre_Å": {"H₂O": [1.963, 1.994, 2.066, 2.082, 2.33, 2.508]}, "ωB97M-V_chemical_potential_less_that_with_no_outer_waters_kJ_per_mol": -27.8}, {"hydrogen_bonds_given_to_the_outer_waters": 12, "hydrogen_bonds_taken_from_them": 4, "ωB97M-V_charge_on_them_e": 0.62, "B3LYP-D4_bonds_to_the_centre_Å": {"H₂O": [2.004, 2.019, 2.022, 2.033, 2.425, 2.428]}, "ωB97M-V_chemical_potential_less_that_with_no_outer_waters_kJ_per_mol": -25.9}]}, {"species": "C₃H₅NO₂S²⁻", "spin": "singlet", "most_positive_proton": {"on": "N", "ωB97M-V_charge_e": 0.281, "B3LYP-D4_bond_length_Å": 1.023}, "ωB97M-V_most_negative_donor's_charge_e": -0.82, "ωB97M-V_levels_eV": {"highest filled": -6.963, "lowest empty": 1.142}, "ωB97M-V_dipole_D": 2.19, "ωB97M-V_SMD_solvation_energy_kJ_per_mol": -797.3, "B3LYP-D4_zero_point_energy_kJ_per_mol": 223.6, "symmetry_number": 1, "searched": {"relaxations by the learned potential": 176, "constitutions ranked by DFT": 1, "forms that DFT began to relax": 3}, "its_clusters_with_outer_waters": [{"hydrogen_bonds_given_to_the_outer_waters": 0, "hydrogen_bonds_taken_from_them": 9, "ωB97M-V_charge_on_them_e": -0.79, "ωB97M-V_chemical_potential_less_that_with_no_outer_waters_kJ_per_mol": -64.3}, {"hydrogen_bonds_given_to_the_outer_waters": 0, "hydrogen_bonds_taken_from_them": 9, "ωB97M-V_charge_on_them_e": -0.76, "ωB97M-V_chemical_potential_less_that_with_no_outer_waters_kJ_per_mol": -60.7}, {"hydrogen_bonds_given_to_the_outer_waters": 0, "hydrogen_bonds_taken_from_them": 8, "ωB97M-V_charge_on_them_e": -0.76, "ωB97M-V_chemical_potential_less_that_with_no_outer_waters_kJ_per_mol": -59.5}]}, {"species": "[Cu(C₃H₅NO₂S)(H₂O)₃]", "spin": "doublet", "spins_tried": ["doublet"], "ωB97M-V_⟨S²⟩": 0.755, "coordination_number": 5, "shape": "square pyramidal", "opposite_each_other": ["H₂O and amine N of C₃H₅NO₂S", "H₂O and thiol S of C₃H₅NO₂S"], "bonds_to_the_centre": [{"donor": "amine N of C₃H₅NO₂S", "B3LYP-D4_lengths_Å": [2.018], "ωB97M-V_bond_orders": [0.26]}, {"donor": "thiol S of C₃H₅NO₂S", "B3LYP-D4_lengths_Å": [2.29], "ωB97M-V_bond_orders": [0.51]}, {"donor": "H₂O", "B3LYP-D4_lengths_Å": [2.063, 2.149, 2.32], "ωB97M-V_bond_orders": [0.15, 0.1, 0.06]}], "ωB97M-V_charges_e": {"Cu": 1.22, "C₃H₅NO₂S": -1.33, "H₂O, on average": 0.04}, "ωB97M-V_spin_on_the_centre": 0.6, "most_positive_proton": {"on": "O", "ωB97M-V_charge_e": 0.435, "B3LYP-D4_bond_length_Å": 0.972}, "ωB97M-V_levels_eV": {"highest filled": -8.188, "lowest empty": -0.627}, "ωB97M-V_dipole_D": 21.43, "ωB97M-V_SMD_solvation_energy_kJ_per_mol": -224.6, "B3LYP-D4_zero_point_energy_kJ_per_mol": 427.2, "symmetry_number": 1, "searched": {"relaxations by the learned potential": 220, "constitutions ranked by DFT": 32, "forms that DFT began to relax": 9}, "other_forms": [{"form": "[Cu(C₃H₅NO₂S)(H₂O)₂]", "spin": "doublet", "shape": "square planar", "donors": {"amine N of C₃H₅NO₂S": 1, "thiol S of C₃H₅NO₂S": 1, "H₂O": 2}, "free_energy_above_it_with_no_outer_waters_kJ_per_mol": {"ωB97M-V": 9.0, "PBE0-D3(BJ)": 6.2, "r²SCAN-D4": 8.2, "LC-ωPBE-D3(BJ)": 4.2}}], "B3LYP-D4_harmonic_wavenumbers_cm⁻¹": "21 47 57 91 98 111 120 137 138 158 184 217 223 228 275 315 323 337 350 410 452 457 460 496 545 564 584 595 652 687 813 858 865 915 978 1070 1092 1159 1194 1268 1326 1343 1420 1443 1554 1572 1582 1584 1600 3032 3061 3130 3275 3467 3540 3739 3750 3814 3815 3824", "B3LYP-D4_atoms_Å": "Cu 0.000 0.000 0.000; N 0.600 -1.645 -1.005; C 0.457 -1.517 -2.472; C -0.926 -0.948 -2.771; S -1.194 0.620 -1.853; C 1.605 -0.685 -3.089; O 1.528 -0.458 -4.319; O 2.565 -0.333 -2.341; H 1.568 -1.864 -0.758; H 0.025 -2.425 -0.673; H 0.541 -2.517 -2.935; H -1.692 -1.683 -2.483; H -1.030 -0.753 -3.847; O 2.134 0.911 -0.011; O -0.722 1.569 1.129; O 0.571 -0.850 1.889; H 0.155 -1.709 2.071; H 2.092 1.863 -0.186; H -1.656 1.788 0.973; H 1.526 -1.023 1.917; H -0.656 1.373 2.079; H 2.379 0.496 -0.880", "forms_compared_with_outer_waters": {"about": "Each is from its own search, and as DFT left it. Their free energies are by ωB97M-V and the learned potential's vibrations, and are unsure by about 10 kJ/mol. ", "forms": [{"form": "[Cu(C₃H₅NO₂S)(H₂O)₃]", "spin": "doublet", "shape": "square pyramidal", "donors": {"amine N of C₃H₅NO₂S": 1, "thiol S of C₃H₅NO₂S": 1, "H₂O": 3}, "free_energy_kJ_per_mol": 0}, {"form": "[Cu(C₃H₅NO₂S)(H₂O)₃]", "spin": "doublet", "shape": "trigonal bipyramidal", "donors": {"amine N of C₃H₅NO₂S": 1, "thiol S of C₃H₅NO₂S": 1, "H₂O": 3}, "free_energy_kJ_per_mol": 19}]}, "its_clusters_with_outer_waters": [{"hydrogen_bonds_given_to_the_outer_waters": 6, "hydrogen_bonds_taken_from_them": 7, "ωB97M-V_charge_on_them_e": -0.05, "B3LYP-D4_bonds_to_the_centre_Å": {"amine N of C₃H₅NO₂S": [2.016], "thiol S of C₃H₅NO₂S": [2.321], "H₂O": [2.042, 2.126, 2.336]}, "ωB97M-V_chemical_potential_less_that_with_no_outer_waters_kJ_per_mol": -34.7}], "the_first_cluster's_B3LYP-D4_atoms_Å": "Cu 0.000 0.000 0.000; N 1.136 -1.442 -0.834; C 1.289 -1.334 -2.296; C -0.094 -1.141 -2.913; S -1.002 0.224 -2.082; C 2.296 -0.243 -2.707; O 2.344 0.054 -3.921; O 3.044 0.259 -1.808; H 2.045 -1.479 -0.370; H 0.656 -2.325 -0.621; H 1.718 -2.274 -2.690; H -0.671 -2.070 -2.804; H -0.007 -0.914 -3.982; O 1.711 1.580 0.181; O -1.262 1.358 0.857; O 0.463 -0.739 1.938; H 0.638 -1.729 1.959; H 1.420 2.487 -0.094; H -2.124 1.458 0.385; H 1.301 -0.316 2.248; H -1.509 1.063 1.765; H 2.261 1.225 -0.552; O -2.802 -2.088 -0.569; H -3.189 -1.667 0.237; H -2.383 -1.342 -1.050; O 2.829 0.549 2.347; H 2.494 1.155 1.636; H 3.115 1.109 3.084; O -3.933 -0.703 1.546; H -3.999 0.098 0.987; H -3.234 -0.486 2.199; O 0.161 3.115 -3.101; H -0.126 2.204 -2.867; H 1.027 3.000 -3.567; O 4.334 2.668 -2.094; H 3.923 1.773 -2.002; H 4.011 3.165 -1.327; O -1.789 0.040 3.206; H -0.913 -0.350 2.970; H -1.715 0.376 4.111; O 2.610 2.752 -4.322; H 2.573 1.765 -4.290; H 3.242 2.955 -3.598; O 4.271 -0.925 0.426; H 3.891 -0.517 -0.383; H 3.880 -0.412 1.166; O 0.899 4.027 -0.661; H 0.104 4.320 -0.190; H 0.582 3.762 -1.566; O 0.910 -3.352 1.961; H 1.817 -3.441 1.580; H 0.301 -3.623 1.234; O -3.722 1.442 -0.330; H -4.219 2.274 -0.382; H -3.724 1.084 -1.233; O -0.722 -3.783 -0.203; H -0.975 -4.654 -0.540; H -1.525 -3.205 -0.304; O 3.425 -3.502 0.829; H 3.772 -2.585 0.685; H 4.100 -3.951 1.360"}], "run_times": ["a search by a learned potential (OrbMol-v2, with a cheap continuum), with single points by B3LYP-D4 in C-PCM water in PySCF, 3 runs (3 to 19 atoms): 18 to 197 s each on 8 vCPUs (AMD EPYC).", "relaxation of the likeliest forms by B3LYP-D4 in C-PCM water, in PySCF (19 atoms): 597 s on 8 vCPUs (AMD EPYC).", "a search by a learned potential (OrbMol-v2, with a cheap continuum), with single points and forces by B3LYP-D4 in C-PCM water in PySCF (19 atoms): 230 s on 8 vCPUs (AMD EPYC).", "relaxation of the likeliest forms by B3LYP-D4 in C-PCM water, in PySCF, 2 runs (3 to 12 atoms): 17 to 142 s each on 4 vCPUs (AMD EPYC).", "vibrations by B3LYP-D4 in C-PCM water, in PySCF, 2 runs (3 to 12 atoms): 5 to 234 s each on 4 vCPUs (AMD EPYC).", "def2-TZVPD single points in PySCF, in four functionals in SMD water, and in ωB97M-V also in C-PCM and a vacuum, 12 runs (3 to 22 atoms): 11 to 1,088 s each on 4 vCPUs (AMD EPYC).", "vibrations by B3LYP-D4 in C-PCM water, in PySCF, 5 runs (13 to 22 atoms): 98 to 744 s each on 16 vCPUs (AMD EPYC, Intel Xeon).", "a search of outer waters by a learned potential (OrbMol-v2, with a cheap continuum), 8 runs (48 to 61 atoms): 552 to 1,536 s each on 32 vCPUs (AMD EPYC, Intel Xeon).", "relaxation with outer waters by B3LYP-D4 in C-PCM water, in PySCF, 6 runs (48 to 55 atoms): 673 to 1,263 s each on 16 vCPUs (AMD EPYC, Intel Xeon).", "vibrations with outer waters by B3LYP-D4 in C-PCM water, in PySCF, 20 runs (48 to 61 atoms): 1,053 to 2,567 s each on 32 vCPUs (AMD EPYC, Intel Xeon).", "def2-TZVPD single points in PySCF, in three functionals in SMD water, 6 runs (48 to 55 atoms): 731 to 1,498 s each on 16 vCPUs (AMD EPYC, Intel Xeon).", "a search by a learned potential (OrbMol-v2, with a cheap continuum), with single points and forces by B3LYP-D4 in C-PCM water in PySCF (28 atoms): 868 s on 16 vCPUs (AMD EPYC).", "relaxation of the likeliest forms by B3LYP-D4 in C-PCM water, in PySCF (25 atoms): 915 s on 16 vCPUs (AMD EPYC).", "a search for forms with more bound waters by a learned potential (OrbMol-v2, with a cheap continuum), with single points by B3LYP-D4 in C-PCM water in PySCF (25 atoms): 163 s on 8 vCPUs (AMD EPYC).", "relaxation with outer waters by B3LYP-D4 in C-PCM water, in PySCF, 2 runs (58 to 61 atoms): 1,575 to 1,726 s each on 32 vCPUs (AMD EPYC).", "def2-TZVPD single points in PySCF, in three functionals in SMD water, 2 runs (58 to 61 atoms): 1,360 s each on 32 vCPUs (AMD EPYC)."]}